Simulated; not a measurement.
{"formula": "CaCuIrO5", "space_group": "P-1", "property": "Bader charges", "method": {"name": "r²SCAN+U (U = 3 eV on Cu), with Bader's analysis of the density", "program": "our DFT code", "known_error": "In our tests on over 100 crystals, our DFT code's and VASP's mean charges of an element differed by 0.01 e in the median, and by about 0.3 e at most, in perchlorates, where our DFT code's match a calculation with all the electrons."}, "notes": ["Sites are numbered by element in the order of the structure's list, and are given only where an element's atoms differ by 0.05 e or more.", "A Bader charge is not an oxidation state: in a salt it's usually smaller, and in an alloy it also counts how the atoms share the space.", "Our own script averages the atoms' charges, and gives any maximum of the density on a bond between two like atoms of a non-metal or metalloid to those atoms.", "The values leave out spin–orbit coupling.", "The remaining notes are on the crystal's structure and ground state.", "The ground state's band edges weren't searched for again with spin–orbit coupling, so its gap with that may be too wide. The ground state's two gaps alone don't show whether spin–orbit coupling has inverted the bands.", "The magnetic orders were compared without spin–orbit coupling, which is strong on Ir, and can change which is lowest.", "r²SCAN+U can choose the wrong magnetic order, or give one to a crystal that really has none.", "Where Cu is beyond divalent, the gap and the moments can be false: r²SCAN with a U gave both to LaCuO₃, whose films are paramagnetic metals (Wang et al., arXiv:2504.07369, 2025).", "With a U, an order of the d orbitals can distort a crystal far more than it really does."], "caution": "The crystal's structure or ground state is in some doubt; see the notes after the results.", "values": {"mean_charges_e": {"Ca": 1.63, "Cu": 1.21, "Ir": 2.26, "O": -1.02}, "charges_of_unlike_sites_e": {"O1": -1.04, "O2": -1.01, "O3": -1.02, "O4": -0.96, "O5": -1.07}, "mean_basin_volumes_Å3": {"Ca": 11.6, "Cu": 10.0, "Ir": 10.7, "O": 12.5}}, "structure": {"cell": {"a": 5.272, "b": 5.802, "c": 7.149, "alpha": 106.86, "beta": 94.99, "gamma": 111.86}, "sites": [["Ca", "2i", 0.3385, 0.6712, 0.2127], ["Cu", "2i", 0.3849, 0.7458, 0.7504], ["Ir", "1a", 0, 0, 0], ["Ir", "1b", 0, 0, 0.5], ["O", "2i", 0.0792, 0.7012, 0.8844], ["O", "2i", 0.1609, 0.9998, 0.2566], ["O", "2i", 0.2646, 0.8565, 0.5531], ["O", "2i", 0.2771, 0.3391, 0.6216], ["O", "2i", 0.3762, 0.2401, 0.0178]], "relaxed_in": "r²SCAN+U (U = 3 eV on Cu)", "starting_structure": "a calculated one from the Alexandria database"}, "ground_state": {"method": "r²SCAN+U", "program": "our DFT code", "energy_above_hull_meV_per_atom": 41, "magnetic_order": "antiferromagnetic"}, "notes_on_the_results": {"notes": ["The remaining notes are on the crystal's structure and ground state.", "The crystal's relaxation began in space group C2/c with 16 atoms in the primitive cell, and didn't keep that symmetry.", "The crystal has moments on Ir, which has no U, and in our tests on such compounds so narrow a gap in r²SCAN+U was typically a seventh of HSE06's."]}, "run_times": {"this_property": ["Our DFT code, r²SCAN+U single point with Bader charges (32 atoms, 288 k-points, spin-polarised): 14 min on 16 vCPUs (AMD EPYC)."]}}